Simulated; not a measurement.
{"formula": "ScHBrCl", "space_group": "P6_3mc", "property": "orbital make-up of the electronic states", "method": {"name": "r²SCAN+rVV10, with Löwdin's projections of the states", "program": "our DFT code", "known_error": "In our tests on 61 crystals, our DFT code and VASP agreed within 0.05 eV on a centre and 1 point on a share nine times in ten, but another choice of orbitals often changes a share by 10 to 60% of itself, and typically moves a centre by 0.1 eV, or by 0.3 for an early metal's d and 0.7 for a metal's p."}, "notes": ["Our DFT code projects the states on free atoms' orbitals, made orthogonal by Löwdin's method, and our own script averages over energy, so counts and shares are approximate.", "A shell's centre is the mean energy of the middle 80% of its filled states, over all its element's atoms, and its marks are the means around their 10% and 90% points. Its count includes its share of the bonds, so a formally empty shell has one too.", "Energies are from the valence-band top, and states are counted down to −12 eV, or −17 for Sc 3d, Br 4p and Cl 3p. A shell may have gaps between its marks, so its centre is a mean and needn't be a level. Weight in a distant band can pull a mark far out, and the centre too.", "The shares of the highest filled and the lowest empty state are means over any states that are degenerate with them. Those within 0.3 eV can differ, since a flatter band nearby can outweigh that state.", "The rest of the states lies in shells that aren't named, such as most elements' outer s, or in no orbital, as between the atoms. Most metals' empty p shells aren't projected on, so their neighbours' counts and shares take in part of that weight.", "The d shell of Sc is wide enough to take in part of the neighbours' states, so its weight in the filled states can be too high.", "These states are calculated without spin–orbit coupling, which would split Br 4p.", "The remaining notes are on the crystal's structure and ground state.", "The gap of a halide in r²SCAN+rVV10 is typically 25 to 35% too narrow, by our tests."], "values": {"filled_shells": {"Sc 3d": {"electrons_per_atom": 1.7, "centre_eV": null, "lower_mark_eV": null, "upper_mark_eV": -0.9}, "H 1s": {"electrons_per_atom": 1.2, "centre_eV": -3.06, "lower_mark_eV": -5.2, "upper_mark_eV": -0.8}, "Br 4p": {"electrons_per_atom": 5.3, "centre_eV": -2.36, "lower_mark_eV": -4.3, "upper_mark_eV": -1.0}, "Cl 3p": {"electrons_per_atom": 5.4, "centre_eV": -3.09, "lower_mark_eV": -4.7, "upper_mark_eV": -1.8}}, "shares_within_0.3_eV_of_the_valence_band_top_percent": {"Br 4p": 37, "H 1s": 26, "Cl 3p": 20, "Sc 3d": 16, "the rest": 1}, "shares_within_0.3_eV_of_the_conduction_band_bottom_percent": {"Sc 3d": 82, "Br 4p": 8, "Cl 3p": 6, "the rest": 3}, "shares_of_the_highest_filled_state_percent": {"H 1s": 32, "Br 4p": 31, "Cl 3p": 24, "Sc 3d": 11, "the rest": 2}, "shares_of_the_lowest_empty_state_percent": {"Sc 3d": 80, "Br 4p": 8, "Cl 3p": 6, "the rest": 6}}, "structure": {"cell": {"a": 3.528, "c": 13.355}, "sites": [["Sc", "2a", 0, 0, 0], ["H", "2b", "1/3", "2/3", 0.0021], ["Br", "2b", "1/3", "2/3", 0.6391], ["Cl", "2b", "1/3", "2/3", 0.3748]], "relaxed_in": "r²SCAN+rVV10", "starting_structure": "a calculated one from the Open Quantum Materials Database"}, "ground_state": {"method": "r²SCAN+rVV10", "program": "our DFT code", "energy_above_hull_meV_per_atom": 4, "magnetic_order": "none"}, "notes_on_the_results": {"notes": ["Part of Sc 3d lies far down, among the s bands, which pull its lower mark down to −8.4 eV, and can pull its centre too, which comes out at −2.66 eV, so neither is given as a value."]}, "run_times": {"this_property": ["Our DFT code, r²SCAN+rVV10 single point with density of states (8 atoms, 192 k-points, 1,620-point k-mesh for the density of states): 10 s on 16 vCPUs (Intel Xeon)."]}}